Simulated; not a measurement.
{"formula": "Ga3AlN4", "space_group": "P-43m", "property": "pair of antisites", "of": {"defect": "Al and Ga on each other's sites", "charge": 0}, "method": {"name": "r²SCAN supercell, relaxed in a fixed cell", "program": "dft", "known_error": "It wasn't checked against measurement; in our tests larger cells changed it by up to 0.52 eV, and may change it by more where the two atoms aren't neighbours or leave their sites."}, "notes": ["Two nearby atoms of unlike elements, from among Al and Ga, were exchanged in a supercell of 72 atoms that repeats every 10.0 Å, and all atoms were relaxed in the fixed cell.", "Only the neutral defect was calculated, though in a crystal with a gap a charged one may cost less.", "The remaining notes are on the crystal's structure and ground state.", "The gap in r²SCAN is typically 20 to 30% too narrow, by our tests."], "values": {"energy_to_exchange_two_nearby_atoms_eV": 0.0}, "structure": {"cell": {"a": 4.466}, "sites": [["Ga", "3c", 0, 0.5, 0.5], ["Al", "1a", 0, 0, 0], ["N", "4e", 0.2447, 0.2447, 0.2447]], "relaxed_in": "r²SCAN", "starting_structure": "a calculated one from the Open Quantum Materials Database"}, "ground_state": {"method": "r²SCAN", "program": "dft", "energy_above_hull_meV_per_atom": 12, "magnetic_order": "none"}, "notes_on_the_results": {"notes": ["The pair is Al–Ga (3.16 Å), whose exchange takes 0.00 eV.", "The mean distance to the atoms that were nearest to each site goes from 1.89 to 1.95 Å with Ga on Al's site (4 N) and from 1.95 to 1.89 Å with Al on Ga's site (4 N).", "The crystal's gap in r²SCAN is 2.82 eV, and the swap leaves no level deep in it, and no free electrons or holes.", "A learned potential (PET-OMat) gave DFT its first guess, and found no other low minimum by pushing the atoms around this pair, leaving aside any in which it goes back.", "The remaining notes are on the crystal's structure and ground state.", "Another structure of this formula, one from the Materials Project in space group Pm, lies 8 meV per atom below the crystal."]}, "run_times": {"this_property": ["The learned potential PET-OMat, relaxations of a supercell with an antisite pair (72 atoms, 1 defect position): 28 s on 16 vCPUs (AMD EPYC).", "r²SCAN relaxation in a fixed cell, 2 runs (72 atoms, 9 k-points, 4 steps): 20 to 21 s each on 16 vCPUs (AMD EPYC).", "r²SCAN single point, 3 runs (72 atoms): from 32 s (9 k-points, spin-polarised) to 35 s (3×3×3 k-mesh) on 16 vCPUs (AMD EPYC), summing to 1.7 min.", "r²SCAN single point, 2 runs (8 atoms): 4 s (81 k-points) and 12 s (243 k-points) on 4 vCPUs.", "Together these used 46 vCPU-minutes.", "Its runs, timed or not, include those on the perfect crystal."]}}